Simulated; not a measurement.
{"formula": "Li5NiSi2O8", "space_group": "C2", "property": "refractive index and optical absorption", "method": {"name": "r²SCAN+U by independent particles, moved to HSE06's gap, without excitons, local fields, phonons or spin–orbit coupling", "program": "dft", "known_error": "We have no test on magnets, and in our tests on 54 other crystals with direct gaps over 1.2 eV, it missed the refractive index measured below the gap by 3% on average."}, "notes": ["In a magnet one shift for all transitions is crude, and those within an ion's own shell, which colour many such crystals, are missing.", "The onsets share the error of HSE06's gap. In our tests on 44 magnetic insulators of 3d metals, HSE06 missed the measured gap, mostly an edge of absorption, by 0.7 eV on average, and was usually too wide.", "Coordinates of k are in the reciprocal axes of the conventional cell.", "The remaining notes are on the crystal's structure and ground state.", "In our tests on oxides, the gap in r²SCAN with a U missed measured ones by 0.5 eV on average, and was about as often too wide as too narrow.", "r²SCAN+U can choose the wrong magnetic order, or give one to a crystal that really has none."], "caution": "The crystal's structure or ground state is in some doubt; see the notes after the results.", "structure": {"cell": {"a": 7.23, "b": 7.32, "c": 6.223, "beta": 90.41}, "sites": [["Li", "2a", 0, 0, 0], ["Li", "2a", 0, 0.3514, 0], ["Li", "2b", 0, 0.3628, 0.5], ["Li", "4c", 0.1889, 0.6522, 0.7612], ["Ni", "2b", 0, 0.9917, 0.5], ["Si", "4c", 0.1762, 0.6629, 0.246], ["O", "4c", 0.0292, 0.4992, 0.2511], ["O", "4c", 0.0445, 0.8525, 0.2619], ["O", "4c", 0.1923, 0.1617, 0.5323], ["O", "4c", 0.1985, 0.1718, 0.9643]], "relaxed_in": "r²SCAN+U (U = 2.4 eV on Ni)", "starting_structure": "a calculated one from the Alexandria database"}, "values": {"refractive_index_at_long_wavelengths": 1.76, "electronic_permittivity": 3.09, "refractive_index_at_589_nm": 1.86, "refractive_index_at_589_nm_by_polarisation": {"at 36° from a": 1.76, "at 35° from c": 1.89, "along b": 1.94}, "birefringence_at_long_wavelengths": 0.106, "birefringence_at_589_nm": 0.181, "abbe_number": null, "onset_of_direct_absorption_at_1_per_μm_eV": 2.69, "onset_above_band_gap_eV": 0.07, "onset_of_direct_absorption_at_10_per_μm_eV": 2.81, "direct_absorption_at_589_nm_per_μm": 0, "efficiency_of_an_ideal_solar_cell_0.5_μm_thick_by_direct_absorption_percent": 8.8}, "ground_state": {"method": "r²SCAN+U", "program": "dft", "energy_above_hull_meV_per_atom": 65, "magnetic_order": "ferromagnetic", "kind_of_order_is_decided_in_this_method": false}, "notes_on_the_results": {"notes": ["Every transition is moved up by 1.22 eV, which makes the least direct gap 2.67 eV, as in HSE06. The band gap in HSE06 is 2.62 eV, and without phonons nothing is absorbed between the two.", "The transition across r²SCAN+U's least direct gap, at the zone-boundary point k = (0, 1, 0.5), is weak: its Kane energy 2|p|²/m is 0.02 eV, as a mean over polarisations. No transition at that point up to 3.0 eV higher has a mean Kane energy of 1 eV.", "Some polarisation reaches 1 per μm at 2.68 eV, and at 2.82 eV all of them do, a spread of 0.14 eV. The first polarisation lies at 37° from c and the last at 30° from a, 83° apart.", "Up to 10 eV, the mean ε₂, smoothed by 0.1 eV, has peaks of 1.7 at 2.9 eV, 1.6 at 3.6 eV, 1.2 at 4.9 eV and 0.86 at 7.9 eV.", "The mean index rises by 0.1659 from 656 to 486 nm, for an Abbe number of 5.2, which doesn't count, since the crystal absorbs at or near those wavelengths.", "Sunlight (AM1.5G) offers 4.8 mA/cm² above the band gap of 2.62 eV, of which a film 500 nm thick on a mirror, with no reflection at its front, absorbs 4.1. With only the radiative loss of a perfect absorber with that gap, a film's efficiency would be 8.8%.", "The remaining notes are on the crystal's structure and ground state.", "The magnetic order is undecided, since the lowest states are too close to rank with confidence."]}, "run_times": {"this_property": ["HSE06 single point with band energies (16 atoms, 45 k-points, bands at 7 k-points, spin-polarised): 69 s on 16 vCPUs (Intel Xeon).", "r²SCAN+U single point with independent-particle optics (16 atoms, 256 k-points, 91 bands, k·p interpolation between the k-points, spin-polarised): 80 s on 16 vCPUs (Intel Xeon).", "r²SCAN+U single point with independent-particle optics (16 atoms, 256 k-points, 1 k-point for the optics, 25 empty bands, spin-polarised): 73 s on 16 vCPUs (Intel Xeon).", "Together these used 59 vCPU-minutes."]}}